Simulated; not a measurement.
{"material": "amorphous Ta₆₉Al₂₆Ga₅ oxide", "nominal_atomic_percent": {"Al": 8.15, "Ga": 1.57, "O": 68.65, "Ta": 21.63}, "how_its_cells_were_made": "The learned potential PET-MAD-S 1.6 cooled 6 melts of about 102 atoms (starting temperature 4100 to 4500 K) at 89 to 98 K/ps, with its pressure corrected to DFT's, to 45% of their starting temperature, and then to 300 K in a few ps. VASP, in r²SCAN+rVV10 without spin, then relaxed each glass's atoms and volume at 0 K. Springs kept the hot anions from pairing. So fast a quench leaves more disorder than a real glass has, and the composition may really crystallise or unmix.", "cell": "Number 5 of 6. One cell's values scatter about the glass's.", "atoms_in_the_cell": {"Al": 9, "Ga": 1, "O": 70, "Ta": 22}, "structure": {"method": "A learned potential's quench, last relaxed in r²SCAN+rVV10 by our DFT code.", "cubic_cell_side_angstrom": 10.905, "positions_angstrom": {"Al": [[1.1, 0.26, 6.89], [6.04, 2.08, 3.4], [6.56, 0.98, 7.65], [5.85, 10.66, 5.1], [10.3, 1.1, 0.07], [3.58, 8.21, 5.51], [7.86, 0.27, 2.35], [5.08, 4.36, 2.27], [7.23, 4.72, 4.94]], "Ga": [[2.26, 7.32, 0.0]], "O": [[4.68, 2.48, 2.34], [4.22, 6.55, 4.99], [0.86, 0.02, 10.86], [5.08, 1.53, 4.93], [3.88, 0.48, 10.39], [8.59, 9.69, 3.14], [1.92, 6.68, 1.69], [2.9, 2.94, 9.21], [7.99, 2.4, 7.74], [6.13, 3.89, 3.81], [0.17, 9.58, 7.43], [9.48, 8.44, 9.08], [6.53, 0.34, 3.52], [5.59, 8.5, 1.34], [3.63, 4.07, 5.85], [5.38, 10.64, 7.0], [3.77, 6.57, 10.21], [6.53, 8.97, 5.07], [7.45, 0.66, 5.98], [8.63, 1.92, 10.85], [7.12, 7.64, 7.92], [4.86, 6.22, 2.4], [8.1, 5.22, 8.04], [3.99, 10.66, 2.31], [10.44, 8.73, 0.66], [3.29, 4.43, 2.92], [10.04, 5.91, 9.61], [6.94, 10.66, 0.81], [5.44, 2.45, 7.42], [2.61, 1.4, 3.98], [2.51, 1.37, 6.69], [1.21, 10.25, 2.59], [9.02, 4.26, 2.77], [1.95, 7.71, 6.16], [10.66, 8.32, 3.85], [2.87, 8.3, 3.72], [6.73, 4.86, 1.49], [0.52, 4.43, 7.9], [7.37, 10.33, 8.42], [5.11, 4.89, 8.57], [0.33, 2.36, 10.03], [9.56, 10.88, 9.76], [2.26, 2.0, 0.91], [7.82, 6.37, 4.89], [8.52, 3.57, 5.37], [4.09, 9.89, 5.06], [7.23, 3.91, 10.16], [7.8, 7.35, 2.57], [9.15, 8.8, 5.85], [1.72, 5.03, 10.45], [10.63, 6.76, 6.57], [5.24, 9.2, 9.69], [2.98, 8.95, 0.54], [4.56, 7.81, 7.06], [2.8, 5.63, 7.57], [9.66, 0.39, 1.66], [1.26, 8.06, 9.6], [1.71, 5.85, 4.49], [6.36, 1.48, 9.43], [6.18, 4.83, 6.4], [10.51, 1.24, 6.85], [7.5, 2.13, 2.2], [9.81, 4.11, 0.38], [1.31, 10.2, 5.31], [0.18, 4.19, 5.4], [0.86, 3.24, 2.84], [7.44, 6.91, 10.64], [1.61, 0.05, 8.63], [4.4, 4.19, 0.49], [9.76, 1.67, 4.28]], "Ta": [[2.92, 6.4, 3.19], [2.73, 10.36, 3.69], [5.86, 9.01, 8.0], [10.25, 3.46, 3.9], [0.19, 8.55, 5.77], [2.26, 1.31, 9.98], [6.5, 6.88, 1.43], [3.64, 4.73, 9.88], [8.51, 6.9, 9.1], [2.72, 2.63, 2.55], [0.17, 4.32, 9.75], [8.15, 3.59, 1.03], [8.06, 8.17, 4.46], [10.41, 9.53, 2.27], [4.0, 2.3, 6.23], [0.18, 9.54, 9.45], [8.94, 1.8, 6.08], [7.66, 0.38, 10.12], [4.48, 9.88, 0.6], [1.14, 5.59, 6.4], [6.87, 3.9, 8.37], [4.5, 5.72, 6.68]]}}, "density": {"method": "The volume that VASP's r²SCAN+rVV10 gave after the learned potential's quench.", "known_error": "It was 4% from the measured density (root mean square) in 45 oxide glasses and dense films.", "g_per_cm3": 6.93}, "thermal_conductivity": {"method": "Calculated by the harmonic theory of Allen and Feldman, in r²SCAN+rVV10 without spin, by our plane-wave PAW DFT code. That relaxed the cell's atoms again at its volume, to 0.003 eV/Å, and found its force constants by perturbation theory, at 500 eV and Γ. They were interpolated to 4×4×4 wavevectors, with the long-ranged forces of the Born charges. A mode's diffusivity sums its couplings to the others by the heat flux, and we gave that sum's delta function a Gaussian's standard deviation of 1.2 meV, which is four spacings of the lower half of the modes. The modes have Bose–Einstein statistics, and the structure is frozen at every temperature. Anharmonicity, the long free paths of sound waves, any electrons' heat and a film's interfaces are left out.", "known_error": "It usually reads low, and it failed its check on films. For about 55 bulk oxide glasses at room temperature, it gave a median 0.8 of the measured value, and 0.65 to 1.1 for eight in ten. About a quarter of those were measured as diffusivities, which we multiplied by our own heat capacities. For 19 oxide and nitride films the median was 0.8 too, but that range was 0.5 to 1.6, and it predicted the changes between one laboratory's films no better than assuming none. In–Zn and In–Ga–Zn oxides read 0.45 to 0.75, and no oxide of Hf or Zr could be checked. Other temperatures are nearly unchecked, and the cold values can be much lower still, as Si₃N₄'s was at 100 K.", "at_300_k_w_per_m_k": 0.722, "along_x_y_and_z_at_300_k_w_per_m_k": [0.711, 0.731, 0.724], "by_temperature_w_per_m_k": {"100 K": 0.355, "150 K": 0.49, "200 K": 0.591, "250 K": 0.666, "300 K": 0.722, "400 K": 0.797, "500 K": 0.841, "600 K": 0.868}}, "dielectric_response": {"method": "Perturbation theory in r²SCAN+rVV10 by our DFT code, on a shifted 2×2×2 mesh, with the ions' part from the harmonic modes at Γ. One soft mode can dominate that part in a cell.", "known_error": "These weren't themselves checked against measurements. In 356 oxide cells both constants were a median 2% above those of a method in VASP, whose static constant erred by about 25% against measured oxides. That one was 1.6 to 1.8 times too high for five of nine films with much La or Zr, and only 0.4 to 0.6 of the four highest measured constants, those of Nb₂O₅, SrTa₂O₆, LaLuO₃ and a bismuth borate.", "electronic_dielectric_constant": 4.03, "static_dielectric_constant": 18.8, "mean_born_charges_e": {"Al": 3.2, "Ga": 3.51, "O": -2.33, "Ta": 5.93}}, "run_times": ["r²SCAN+rVV10 relaxation, perturbation theory with a field and Allen–Feldman sums in our DFT code (102 atoms): 670 s on 16 vCPUs (AMD EPYC)."]}